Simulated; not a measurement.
{"formula": "Ba6Ge25", "space_group": "P4_132", "property": "relaxed structure and ground state", "method": {"name": "PBEsol", "program": "dft", "in_general": "The crystal is relaxed with density functional theory in a plane-wave PAW code, using PBEsol, a GGA functional, with spin. DFT starts from a learned potential's guess (PET-MAD or PET-OMat) where that lies near the starting structure, and from the starting structure too where the guess goes far. A few collinear magnetic orders are tried wherever a moment survives, and the relaxation keeps the starting symmetry unless such an order lowers it. All this is at 0 K, for perfectly ordered crystals, without zero-point energy, spin–orbit coupling, a Hubbard U or long-range dispersion forces."}, "structure": {"cell": {"a": 14.495}, "sites": [["Ba", "4a", 0.375, 0.375, 0.375], ["Ba", "8c", 0.0585, 0.0585, 0.0585], ["Ba", "12d", 0.125, 0.1898, 0.4398], ["Ge", "8c", 0.2207, 0.2207, 0.2207], ["Ge", "8c", 0.8255, 0.8255, 0.8255], ["Ge", "12d", 0.125, 0.8301, 0.0801], ["Ge", "24e", -0.0008, 0.2972, 0.0425], ["Ge", "24e", 0.011, 0.3761, 0.3159], ["Ge", "24e", 0.0848, 0.5838, 0.6496]], "relaxed_in": "PBEsol", "starting_structure": "a measured one from the Crystallography Open Database", "before_relaxation": {"space_group": "P4_132", "cell": {"a": 14.556}, "sites": [["Ba", "4a", 0.375, 0.375, 0.375], ["Ba", "8c", 0.0607, 0.0607, 0.0607], ["Ba", "12d", 0.125, 0.1887, 0.4387], ["Ge", "8c", 0.2182, 0.2182, 0.2182], ["Ge", "8c", 0.8249, 0.8249, 0.8249], ["Ge", "12d", 0.125, 0.8309, 0.0809], ["Ge", "24e", 0.0001, 0.2962, 0.0429], ["Ge", "24e", 0.0101, 0.3767, 0.3147], ["Ge", "24e", 0.0834, 0.5847, 0.6468]]}}, "values": {"volume_Å3_per_atom": 24.56, "density_g_per_cm3": 5.76, "formation_energy_eV_per_atom": -0.333, "band_gap_eV": 0.0, "magnetic_order": "none"}, "measured": ["The calculation began from the structure of COD 8103608 (Carrillo-Cabrera et al., Zeitschrift fuer Kristallographie - New Crystal Structures, 2000)."], "notes_on_the_results": {"notes": ["Relaxed Ba₆Ge₂₅: space group P4_132, 124 atoms in the primitive cell, 24.56 Å³ per atom, 5.76 g/cm³", "Neighbours: Ba1 has 8 Ge (6 at 3.37 and 2 at 3.87 Å) [3 more Ge at 4.20 Å]. Ba2 has 19 Ge at 3.36 to 3.68 Å [1 more Ge at 4.07 Å]. Ba3 has 14 Ge at 3.30 to 4.00 Å [4 more Ge at 4.17 to 4.27 Å]. Ge1 has 3 Ge at 2.56 Å and 4 Ba (3 at 3.49 and 1 at 3.87 Å) [1 more Ba at 4.07 Å]. Ge2 has 4 Ge (1 at 2.49 and 3 at 2.55 Å) and 1 Ba at 3.36 Å [3 more Ba at 4.00 Å]. Ge3 has 4 Ge (2 at 2.48 and 2 at 2.57 Å) and 2 Ba at 3.46 Å. Ge4 and Ge5 have 4 Ge at 2.48 to 2.59 Å and 4 Ba at 3.37 to 3.90 Å [more Ge from 3.84 Å]. Ge6 has 3 Ge (1 at 2.48, 1 at 2.54 and 1 at 2.55 Å) and 3 Ba (1 at 3.30, 1 at 3.37 and 1 at 3.68 Å) [2 more Ba at 4.27 to 4.36 Å].", "Formation energy: −0.333 eV per atom, from bcc Ba (space group Im-3m) and Ge (space group Fd-3m).", "Magnetism: no moments survive from a start with parallel spins.", "Band gap (PBEsol): none, so it is a metal. Its Fermi level lies about 0.4 eV above a gap of about 0.5 eV, with 16 electrons between them for every 124 atoms. The density of states at the Fermi level, averaged over about 0.1 eV, is 0.48 per eV per atom."]}, "run_times": {"this_calculation": ["The learned potential PET-MAD, first guess at the structure, which DFT may not use (124 atoms): 21 s on 4 vCPUs (AMD EPYC).", "PBEsol single point, 2 runs (124 atoms): 45 s (4 k-points, spin-polarised) and 84 s (32 k-points) on 16 vCPUs (AMD EPYC).", "PBEsol relaxation (124 atoms, 3×3×3 k-mesh, 5 steps): 3.4 min on 16 vCPUs (AMD EPYC).", "PBEsol single point with band energies (124 atoms, 3×3×3 k-mesh, bands at 26 k-points): 6.9 min on 16 vCPUs (AMD EPYC).", "Together these used 3.3 vCPU-hours."]}}